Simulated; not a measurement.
{"formula": "SrTiO3", "space_group": "Imma", "property": "point defect", "of": {"defect": "Ti on Sr's site"}, "method": {"name": "DD-RSH-CAM supercell at one k-point, with the atoms held where r²SCAN left them after a search in PBEsol, and corrected for its size", "program": "Our DFT code for the hybrid's energies, with VASP 6.6.1 for the search and the defect's orbitals, our DFT code for the band gap and the permittivities, and pydefect 0.10.1 for the correction", "known_error": "This sort of defect wasn't checked systematically, but donors' levels deeper than 0.1 eV were 0.4 eV from measured ones on average, and anion vacancies' 0.2 eV. Those checks against measurement, and any on this hybrid's levels in the notes, took its energies from VASP, and weren't repeated with our DFT code's, which are used here."}, "notes": ["Charges from +2 to 0 were calculated, in a supercell of 60 atoms whose images lie 9.6 Å apart. There, at one mean-value k-point, away from Γ, VASP relaxed 13 defect structures with PBEsol, and then, with r²SCAN, the best at each charge that the defect held. A relaxation stops, often at its first step in the second functional, once it is predicted to gain under 4 meV more in the first or 8 meV in the second, and that gain is counted. One that runs out of steps may have up to 50 meV left. The size correction (after Kumagai and Oba) uses a static permittivity taken as over 200. In our DFT code's perturbation theory with r²SCAN a polar vibration is imaginary, at 91i cm⁻¹, so the crystal has no static permittivity of its own, and that vibration is taken as real and very soft.", "Where Ti has a partly filled d or f shell, its levels are less sure, since its structures and spins come from semilocal functionals, and a hybrid too can misplace such a shell.", "Each charge's spin was chosen at a k-point that splits degenerate levels, and in PBEsol unless another came close there, so a higher one may be the true one. Only the nearest neighbours are listed, so longer bonds may be left out.", "The remaining notes are on the crystal's structure and ground state.", "The gap in r²SCAN is typically 20 to 30% too narrow, by our tests."], "caution": "Some of these results are doubtful; see the notes after them.", "structure": {"cell": {"a": 5.522, "b": 7.805, "c": 5.53}, "sites": [["Sr", "4e", 0, 0.25, 0.5003], ["Ti", "4a", 0, 0, 0], ["O", "4e", 0, 0.25, 0.0228], ["O", "8g", 0.25, 0.5115, 0.25]], "relaxed_in": "r²SCAN", "starting_structure": "a calculated one from the Open Quantum Materials Database"}, "values": {"host_band_gap_eV": 4.31, "stable_charges": [2, 1, 0], "further_charges_may_be_stable": true, "transition_levels": [{"charges": "+2/+1", "above_valence_band_eV": 2.75, "below_conduction_band_eV": 1.56}, {"charges": "+1/0", "above_valence_band_eV": null, "below_conduction_band_eV": null}]}, "ground_state": {"method": "r²SCAN", "program": "our DFT code", "energy_above_hull_meV_per_atom": 0, "magnetic_order": "none"}, "notes_on_the_results": {"notes": ["By its imaginary polar vibration the perfect crystal would distort at 0 K, and these numbers are for the undistorted form.", "VASP then ran DD-RSH-CAM on four of the defect's structures and on the perfect cell, with the atoms held. Those are the states that were stable in r²SCAN or might become so, with any other spin that lay lowest in PBEsol but that neither of the two could hold, and the hybrid hasn't tested any other charge. The valence-band top is the perfect cell's highest level, moved by r²SCAN's step from its k-point to the true top, and the gap of 4.3 eV is DD-RSH-CAM's by our DFT code. DD-RSH-CAM's share of exact exchange falls from 100% at short range to 18% at long range, which is the inverse of the crystal's electronic permittivity, and is half way between at 0.3 Å. Where a band edge is made of d levels whose shell isn't full, DD-RSH-CAM's gap can be far too wide: by 1 to 3 eV in the monoxides from MnO to NiO (Liu et al., 2020, J. Phys.: Condens. Matter 32, 015502). In our tests it is 0.7 eV too wide in TiO₂, whose shell is empty, and in LiCoO₂, whose cobalt has no moment, it is 6.5 eV where HSE06 gives 4.2. Our DFT code then ran each of VASP's DD-RSH-CAM supercells again, with its own PAW files, starting from VASP's spins, and sought no other spin. The hybrid's energies and forces, the potentials for its size corrections and the perfect cell's levels are all our DFT code's. VASP's runs give only the shapes and heights of the defect's orbitals, which decide whether a state counts, and the atoms' shares of the spin.", "As the Fermi level rises through the gap, the defect's charge goes from +2 to +1, then 0. (+2/+1) lies 2.75 eV above the valence-band top and 1.56 eV below the conduction-band bottom. (+1/0) isn't settled: at a charge of 0, a further electron may well be held like the one before it, but this method can't show by how much. It isn't known whether the defect can turn negative.", "Counting from the valence-band top, the study from r²SCAN's energies, in HSE06's gap of 3.4 eV, has (+2/+1) at 2.59 eV; (+1/0) not settled. That puts (+2/+1) 0.79 eV below HSE06's conduction-band bottom. That study's energy at a charge of +1 isn't plain r²SCAN's, whose self-interaction tends to spread a carrier. The trapped electron's energy is taken from its orbital, as calculated in the same structure without that carrier. That study's figures are by VASP.", "At a charge of +2, it has 5 O at 1.91 to 2.01 Å, where Sr had 12 O at 2.64 to 2.89 Å (of which 7 O are now 2.98 to 3.67 Å away), and lies 1.1 Å off the site. At a charge of +1, with one unpaired electron and 97% of the atoms' spin on one Ti, it has 7 O at 2.03 to 2.93 Å, where Sr had 12 O at 2.64 to 2.89 Å (of which 5 O are now 3.37 to 3.61 Å away), and lies 1.0 Å off the site.", "At a charge of +2, DD-RSH-CAM leaves a force of 0.7 eV/Å, net of any in the perfect cell, on an atom, so that state might gain up to some tenths of an eV by relaxing. With self-interaction taken out, the study in r²SCAN traps an electron 0.79 eV from the conduction-band bottom, at a charge of +1. Methods can differ by half an eV or more on such a carrier, even on one structure.", "These further numbers aren't settled. By DD-RSH-CAM's own states, at +2, +1 and 0, (+1/0) lies 0.11 eV inside the conduction band.", "The remaining notes are on the crystal's structure and ground state.", "The crystal's relaxation began in space group Pnma with 20 atoms in the primitive cell, and ended within 0.03 Å of the higher symmetry of space group Imma."]}, "run_times": {"this_property": ["Our DFT code, r²SCAN DFPT permittivity and Born charges with their ground state (10 atoms, 5×5×5 k-mesh, further k-points of its own for the field's response): 9 s on 16 vCPUs (AMD EPYC).", "Our DFT code, RPA@r²SCAN dielectric matrix at one q-point with its ground state (10 atoms, 4 k-points, 1,070 empty bands, 150 eV screening cutoff): 7 s on 16 vCPUs (AMD EPYC).", "Our DFT code, DD-RSH-CAM single point (10 atoms, 4×4×4 k-mesh): 22 s on 16 vCPUs (Intel Xeon).", "Our DFT code, DD-RSH-CAM's screened stand-in single point with band energies (10 atoms, 4×4×4 k-mesh, bands at 4 k-points): 49 s on 16 vCPUs (Intel Xeon).", "Our DFT code, r²SCAN single point, 2 runs (10 atoms): 5 s (4×4×4 k-mesh) and 11 s (300 k-points) on 4 vCPUs (Intel Xeon).", "Our DFT code, HSE06 single point with band energies (10 atoms, 4×4×4 k-mesh, bands at 4 k-points): 26 s on 16 vCPUs (Intel Xeon).", "Our DFT code, r²SCAN single point with band energies (10 atoms, 6×6×6 k-mesh, bands at 4 k-points): 8 s on 4 vCPUs (Intel Xeon).", "Our DFT code, r²SCAN DFPT Γ-point phonons, permittivity and Born charges with their ground state (10 atoms, 5×5×5 k-mesh, further k-points of its own for the field's response): 18 s on 16 vCPUs (AMD EPYC).", "pydefect, finite-size charge corrections, 19 runs: 2 to 5 s each on 4 vCPUs, summing to 45 s.", "Our DFT code, DD-RSH-CAM single point of a supercell, 5 runs (60 atoms, 1 k-point): from 2.6 min to 20 min (spin-polarised) on 4 vCPUs (Intel Xeon), summing to 52 min.", "Its runs, timed or not, include those on the perfect crystal, and the semilocal search for the defect's structures."]}}